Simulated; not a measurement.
{"formula": "LaRh3B", "space_group": "Pm-3m", "property": "Bader charges", "method": {"name": "r²SCAN, with Bader's analysis of the density", "program": "our DFT code", "known_error": "In our tests on over 100 crystals, our DFT code's and VASP's mean charges of an element differed by 0.01 e in the median, and by about 0.3 e at most, in perchlorates, where our DFT code's match a calculation with all the electrons."}, "notes": ["A Bader charge is not an oxidation state: in a salt it's usually smaller, and in an alloy it also counts how the atoms share the space.", "Our own script averages the atoms' charges, and gives any maximum of the density on a bond between two like atoms of a non-metal or metalloid to those atoms.", "Electrons between the atoms, as in an electride, count as an atom's unless the density has a maximum there."], "caution": "The crystal's structure or ground state is in some doubt; see the notes after the results.", "values": {"mean_charges_e": {"La": 1.49, "Rh": -0.45, "B": -0.13}, "mean_basin_volumes_Å3": {"La": 18.1, "Rh": 17.3, "B": 7.2}}, "structure": {"cell": {"a": 4.258}, "sites": [["La", "1a", 0, 0, 0], ["Rh", "3c", 0, 0.5, 0.5], ["B", "1b", 0.5, 0.5, 0.5]], "relaxed_in": "r²SCAN", "starting_structure": "a measured one from the Crystallography Open Database"}, "ground_state": {"method": "r²SCAN", "program": "our DFT code", "energy_above_hull_meV_per_atom": 0, "magnetic_order": "ferromagnetic", "kind_of_order_is_decided_in_this_method": false}, "notes_on_the_results": {"notes": ["The remaining notes are on the crystal's structure and ground state.", "The magnetic order is undecided, since the lowest states are too close to rank with confidence. DFT often gives a metal weak moments that the real one lacks, so this one's may not be real."]}, "run_times": {"this_property": ["Our DFT code, r²SCAN single point with Bader charges (5 atoms, 1,024 k-points, spin-polarised): 18 s on 4 vCPUs (AMD EPYC)."]}}